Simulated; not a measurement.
{"formula": "CuZn(OH)3Cl", "space_group": "P2_1/m", "property": "infrared spectrum", "method": {"name": "r²SCAN+rVV10, from the harmonic vibrations at Γ and the Born charges, with those charges from Berry phases, and with the electronic permittivity in HSE06", "program": "dft", "known_error": "In our tests of r²SCAN on 200 measured infrared and Raman lines of 41 crystals, half of the frequencies were within 1.6% and nine in ten within 7%, soft ones worst, but no intensity was compared with a measurement; none of those tests was on a magnet."}, "notes": ["In our tests HSE06's electronic permittivity was 5% below the measured one in MnO, and 7 to 25% below PBEsol+U's in four oxides.", "By symmetry, the optical modes are 14Ag + 10Bg, seen in Raman spectra alone; and 12Au + 15Bu, seen in infrared spectra alone.", "Only a few kinds of bond are examined in naming a mode's motion, so it may also stretch others.", "The lines are at their harmonic, transverse frequencies. Stability away from Γ wasn't calculated. Intensities are areas, averaged over directions and for a mole of the formula as it's written. A relative one has the largest as 100, and is null where symmetry forbids the line. Brackets give the direction of the field that is absorbed. Only the main shares of the kinetic energy are given.", "Harmonic stretches of bonds to H lie several per cent above the real ones.", "The remaining notes are on the crystal's structure and ground state.", "Without a U, the gap in r²SCAN+rVV10 of a compound with moments on an open d shell can be several times too narrow.", "r²SCAN+rVV10 can choose the wrong magnetic order, or give one to a crystal that really has none."], "caution": "Some of these results are doubtful; see the notes after them.", "structure": {"cell": {"a": 5.465, "b": 6.329, "c": 5.662, "beta": 91.62}, "sites": [["Cu", "2a", 0, 0, 0], ["Zn", "2e", 0.4902, 0.25, 0.0259], ["O", "2e", 0.1372, 0.25, 0.8464], ["O", "4f", 0.3213, 0.5169, 0.1554], ["H", "2e", 0.0978, 0.25, 0.6783], ["H", "4f", 0.3095, 0.5477, 0.3228], ["Cl", "2e", 0.7996, 0.25, 0.3582]], "relaxed_in": "r²SCAN+rVV10", "starting_structure": "a calculated one from the Materials Project"}, "values": {"infrared_active_lines": 27, "strongest_line_cm-1": 3659, "its_intensity_km_per_mol": 1094, "total_intensity_km_per_mol": 4224, "highest_polar_longitudinal_frequency_cm-1": 3695, "lines": [{"frequency_cm-1": 91, "symmetry": "Ag", "relative_intensity": null, "raman_active": true, "kinetic_energy": "Zn 91%"}, {"frequency_cm-1": 101, "symmetry": "Bu (⊥ b)", "relative_intensity": 1, "raman_active": false, "kinetic_energy": "Zn 46%, Cu 44%"}, {"frequency_cm-1": 101, "symmetry": "Au (∥ b)", "relative_intensity": 0, "raman_active": false, "kinetic_energy": "Cu 87%"}, {"frequency_cm-1": 118, "symmetry": "Au (∥ b)", "relative_intensity": 5, "raman_active": false, "kinetic_energy": "Cl 67%, Cu 23%"}, {"frequency_cm-1": 118, "symmetry": "Ag", "relative_intensity": null, "raman_active": true, "kinetic_energy": "Cl 97%"}, {"frequency_cm-1": 119, "symmetry": "Bg", "relative_intensity": null, "raman_active": true, "kinetic_energy": "Cl 98%"}, {"frequency_cm-1": 128, "symmetry": "Bu (⊥ b)", "relative_intensity": 6, "raman_active": false, "kinetic_energy": "Cl 77%"}, {"frequency_cm-1": 135, "symmetry": "Au (∥ b)", "relative_intensity": 0, "raman_active": false, "kinetic_energy": "Zn 44%, Cu 37%"}, {"frequency_cm-1": 150, "symmetry": "Ag", "relative_intensity": null, "raman_active": true, "kinetic_energy": "Zn 92%"}, {"frequency_cm-1": 179, "symmetry": "Bu (⊥ b)", "relative_intensity": 14, "raman_active": false, "kinetic_energy": "Cl 73%"}, {"frequency_cm-1": 182, "symmetry": "Ag", "relative_intensity": null, "raman_active": true, "kinetic_energy": "Cl 89%"}, {"frequency_cm-1": 191, "symmetry": "Au (∥ b)", "relative_intensity": 0, "raman_active": false, "kinetic_energy": "Cu 67%, O 24%"}, {"frequency_cm-1": 196, "symmetry": "Bu (⊥ b)", "relative_intensity": 0, "raman_active": false, "kinetic_energy": "Cu 80%"}, {"frequency_cm-1": 217, "symmetry": "Bg", "relative_intensity": null, "raman_active": true, "kinetic_energy": "O 49%, Zn 45%", "motion": "stretches Zn–O"}, {"frequency_cm-1": 222, "symmetry": "Bg", "relative_intensity": null, "raman_active": true, "kinetic_energy": "O 54%, Zn 42%", "motion": "shifts OH groups"}, {"frequency_cm-1": 223, "symmetry": "Bu (⊥ b)", "relative_intensity": 4, "raman_active": false, "kinetic_energy": "Zn 41%, Cu 29%, O 22%"}, {"frequency_cm-1": 273, "symmetry": "Ag", "relative_intensity": null, "raman_active": true, "kinetic_energy": "O 83%", "motion": "shifts OH groups"}, {"frequency_cm-1": 289, "symmetry": "Au (∥ b)", "relative_intensity": 7, "raman_active": false, "kinetic_energy": "O 80%", "motion": "shifts OH groups"}, {"frequency_cm-1": 322, "symmetry": "Ag", "relative_intensity": null, "raman_active": true, "kinetic_energy": "O 93%", "motion": "shifts OH groups"}, {"frequency_cm-1": 340, "symmetry": "Bu (⊥ b)", "relative_intensity": 4, "raman_active": false, "kinetic_energy": "O 73%", "motion": "shifts OH groups"}, {"frequency_cm-1": 346, "symmetry": "Bg", "relative_intensity": null, "raman_active": true, "kinetic_energy": "O 88%", "motion": "shifts OH groups"}, {"frequency_cm-1": 348, "symmetry": "Au (∥ b)", "relative_intensity": 10, "raman_active": false, "kinetic_energy": "O 71%", "motion": "shifts OH groups"}, {"frequency_cm-1": 368, "symmetry": "Bu (⊥ b)", "relative_intensity": 8, "raman_active": false, "kinetic_energy": "O 73%, Zn 16%", "motion": "shifts OH groups"}, {"frequency_cm-1": 370, "symmetry": "Ag", "relative_intensity": null, "raman_active": true, "kinetic_energy": "O 88%", "motion": "shifts OH groups"}, {"frequency_cm-1": 425, "symmetry": "Bu (⊥ b)", "relative_intensity": 4, "raman_active": false, "kinetic_energy": "O 72%, Cu 19%", "motion": "shifts OH groups"}, {"frequency_cm-1": 438, "symmetry": "Bg", "relative_intensity": null, "raman_active": true, "kinetic_energy": "O 86%", "motion": "shifts OH groups"}, {"frequency_cm-1": 455, "symmetry": "Au (∥ b)", "relative_intensity": 7, "raman_active": false, "kinetic_energy": "O 71%, Cu 25%", "motion": "shifts OH groups"}, {"frequency_cm-1": 460, "symmetry": "Bu (⊥ b)", "relative_intensity": 5, "raman_active": false, "kinetic_energy": "O 73%, Cu 21%", "motion": "shifts OH groups"}, {"frequency_cm-1": 462, "symmetry": "Ag", "relative_intensity": null, "raman_active": true, "kinetic_energy": "O 95%", "motion": "shifts OH groups"}, {"frequency_cm-1": 476, "symmetry": "Ag", "relative_intensity": null, "raman_active": true, "kinetic_energy": "O 90%", "motion": "shifts OH groups"}, {"frequency_cm-1": 478, "symmetry": "Bg", "relative_intensity": null, "raman_active": true, "kinetic_energy": "O 95%", "motion": "shifts OH groups"}, {"frequency_cm-1": 496, "symmetry": "Au (∥ b)", "relative_intensity": 1, "raman_active": false, "kinetic_energy": "O 75%, Cu 19%", "motion": "shifts OH groups"}, {"frequency_cm-1": 506, "symmetry": "Bu (⊥ b)", "relative_intensity": 9, "raman_active": false, "kinetic_energy": "O 76%, Cu 18%", "motion": "shifts OH groups"}, {"frequency_cm-1": 701, "symmetry": "Ag", "relative_intensity": null, "raman_active": true, "kinetic_energy": "H 87%", "motion": "turns OH groups"}, {"frequency_cm-1": 702, "symmetry": "Au (∥ b)", "relative_intensity": 44, "raman_active": false, "kinetic_energy": "H 91%", "motion": "turns OH groups"}, {"frequency_cm-1": 709, "symmetry": "Bg", "relative_intensity": null, "raman_active": true, "kinetic_energy": "H 91%", "motion": "turns OH groups"}, {"frequency_cm-1": 718, "symmetry": "Bu (⊥ b)", "relative_intensity": 34, "raman_active": false, "kinetic_energy": "H 87%", "motion": "turns OH groups"}, {"frequency_cm-1": 797, "symmetry": "Bg", "relative_intensity": null, "raman_active": true, "kinetic_energy": "H 93%", "motion": "turns OH groups"}, {"frequency_cm-1": 804, "symmetry": "Au (∥ b)", "relative_intensity": 3, "raman_active": false, "kinetic_energy": "H 92%", "motion": "turns OH groups"}, {"frequency_cm-1": 820, "symmetry": "Ag", "relative_intensity": null, "raman_active": true, "kinetic_energy": "H 93%", "motion": "turns OH groups"}, {"frequency_cm-1": 831, "symmetry": "Bu (⊥ b)", "relative_intensity": 3, "raman_active": false, "kinetic_energy": "H 90%", "motion": "turns OH groups"}, {"frequency_cm-1": 846, "symmetry": "Au (∥ b)", "relative_intensity": 2, "raman_active": false, "kinetic_energy": "H 90%", "motion": "turns OH groups"}, {"frequency_cm-1": 874, "symmetry": "Bg", "relative_intensity": null, "raman_active": true, "kinetic_energy": "H 96%", "motion": "turns OH groups"}, {"frequency_cm-1": 877, "symmetry": "Bu (⊥ b)", "relative_intensity": 6, "raman_active": false, "kinetic_energy": "H 91%", "motion": "turns OH groups"}, {"frequency_cm-1": 892, "symmetry": "Ag", "relative_intensity": null, "raman_active": true, "kinetic_energy": "H 94%", "motion": "turns OH groups"}, {"frequency_cm-1": 3613, "symmetry": "Au (∥ b)", "relative_intensity": 20, "raman_active": false, "kinetic_energy": "H 94%", "motion": "stretches O–H"}, {"frequency_cm-1": 3616, "symmetry": "Bg", "relative_intensity": null, "raman_active": true, "kinetic_energy": "H 94%", "motion": "stretches O–H"}, {"frequency_cm-1": 3624, "symmetry": "Ag", "relative_intensity": null, "raman_active": true, "kinetic_energy": "H 94%", "motion": "stretches O–H"}, {"frequency_cm-1": 3626, "symmetry": "Bu (⊥ b)", "relative_intensity": 87, "raman_active": false, "kinetic_energy": "H 94%", "motion": "stretches O–H"}, {"frequency_cm-1": 3659, "symmetry": "Bu (⊥ b)", "relative_intensity": 100, "raman_active": false, "kinetic_energy": "H 94%", "motion": "stretches O–H"}, {"frequency_cm-1": 3660, "symmetry": "Ag", "relative_intensity": null, "raman_active": true, "kinetic_energy": "H 94%", "motion": "stretches O–H"}]}, "ground_state": {"method": "r²SCAN+rVV10", "program": "dft", "energy_above_hull_meV_per_atom": 1, "magnetic_order": "antiferromagnetic"}, "notes_on_the_results": {"notes": ["The second strongest line, at 3626 cm⁻¹, is 87% as strong as the strongest, so a small error could make them change places.", "The Born charges, as means over directions and each element's atoms, are 1.76 for Cu, 2.30 for Zn, −1.39 for O, 0.46 for H and −1.30 for Cl. A line's dipole needn't follow from the mean Born charges, since their principal values run from 1.77 to 2.71 for Zn, from 0.23 to 0.92 for H and from −1.71 to −1.06 for Cl."]}, "run_times": {"this_property": ["r²SCAN+rVV10 finite-difference Γ-point phonons with their ground state (36 atoms, 48 k-points, spin-polarised): 17 min on 16 vCPUs (AMD EPYC).", "r²SCAN+rVV10 single point with Berry-phase polarisation, 32 runs (36 atoms, 75 k-points, spin-polarised): 15 to 47 s each on 16 vCPUs (AMD EPYC), summing to 19 min.", "HSE06 single point (36 atoms, 18 k-points, spin-polarised): 56 s on 16 vCPUs (AMD EPYC).", "HSE06 DFPT permittivity and Born charges with their ground state (36 atoms, 18 k-points, further k-points of its own for the field's response, spin-polarised): 4.7 min on 32 vCPUs (AMD EPYC).", "Together these used 12 vCPU-hours."]}}